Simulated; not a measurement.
{"formula": "PtS2", "space_group": "R-3m", "property": "doping limits", "method": {"name": "r²SCAN+rVV10 supercells of the charged native defects, at one k-point, corrected for their size, and set against HSE06's band edges", "program": "VASP 6.6.1, with our DFT code for the band edges and the permittivity, and pydefect 0.10.1 for the correction", "known_error": "Where two crystals' limits differed by 0.75 eV or more, the one with the lower value had reached the higher measured carrier density in 26 of 26 p-type pairs, mostly against three oxides, and 36 of 47 n-type ones, and in wide gaps the limits can be too hopeful by 0.7 eV or more."}, "notes": ["The limits are from vacancies of Pt and S; interstitial Pt and S; the antisites S on Pt and Pt on S. Net charges are in brackets, with any spin. With its electrons paired, each is taken at its usual charges, or, if it has none, at growing charges of both signs, up to one that is too great for it, and beyond 4 only as far as its ions' full charges lead. Unpaired electrons are tried where one of those states has a level for them. A listed state needn't be the defect's stable one anywhere in the gap, and at a high charge may include carriers that the host traps beside it. The supercell has 48 atoms, and its images lie 10.2 Å apart. There, at one mean-value k-point, away from Γ, VASP relaxed 45 defect structures with PBEsol, and then, with r²SCAN+rVV10, each defect's best at each charge that it held. A relaxation stops, often at its first step in the second functional, once it is predicted to gain under 4 meV more in the first or 8 meV in the second, and that gain is counted. One that runs out of steps may have up to 50 meV left. The size correction (after Kumagai and Oba) uses a static permittivity of 4.1 to 13.3 by axis.", "A limit is the Fermi level at which the first of these native defects costs nothing, and says nothing of whether a dopant dissolves or is shallow.", "The remaining notes are on the crystal's structure and ground state.", "The gap in r²SCAN+rVV10 is typically 20 to 30% too narrow, by our tests."], "values": {"host_band_gap_eV": 2.07, "p_type_limit_above_valence_band_eV": -0.16, "n_type_limit_below_conduction_band_eV": -0.64, "growth_for_these_limits": "the best for each doping"}, "structure": {"cell": {"a": 3.523, "c": 18.561}, "sites": [["Pt", "3a", 0, 0, 0], ["S", "6c", 0, 0, 0.4005]], "relaxed_in": "r²SCAN+rVV10", "starting_structure": "a calculated one from the Alexandria database"}, "ground_state": {"method": "r²SCAN+rVV10", "program": "our DFT code", "energy_above_hull_meV_per_atom": 38, "magnetic_order": "none"}, "notes_on_the_results": {"notes": ["Aligned by the mean electrostatic potential, HSE06's valence-band top lies 0.30 eV below r²SCAN+rVV10's, and its conduction-band bottom 0.28 eV above r²SCAN+rVV10's, whose gap is 1.49 eV with the supercell's settings. These values leave out spin–orbit coupling, which widens the ground state's gap by 0.03 eV. The chemical potentials are bounded by the crystal's competing phases, calculated in our DFT code with r²SCAN+rVV10 at 0 K. Any lower form of its own formula is ignored.", "p-type limit: −0.16 eV, counted from the valence-band top into the gap, and so inside the band. Only with the Fermi level there would interstitial Pt (2+) cost nothing. By HSE06's edges that is too near the edge to tell whether p-type doping is hindered. This is in the growth that favours p-type doping most, with chemical potentials, counted from the elements at 0 K, of −1.22 eV for Pt and 0.00 eV for S, in equilibrium with elemental S.", "In that growth, with the Fermi level at the valence-band top, the formation energies, in the order in which the donors would pin it, are 0.33 eV for interstitial Pt (2+), 0.70 eV for S on Pt (2+), 1.58 eV for the S vacancy (2+), 0.87 eV for S on Pt (+, spin 1/2), 1.30 eV for interstitial Pt (+, spin 1/2), 1.60 eV for the S vacancy (+, spin 1/2), 3.65 eV for Pt on S (2+) and 3.21 eV for Pt on S (+, spin 1/2). Where a defect costs more at a greater charge, by these energies it never takes that charge with the Fermi level in the gap. Interstitial Pt (2+) has 4 S at 2.39 Å.", "n-type limit: −0.64 eV, counted from the conduction-band bottom into the gap, and so inside the band. Only with the Fermi level there would the S vacancy (3−, spin 1/2) and interstitial S (2−) cost nothing. This is in the growth that favours n-type doping most, with chemical potentials, counted from the elements at 0 K, of −1.14 eV for Pt and −0.04 eV for S.", "In that growth, with the Fermi level at the conduction-band bottom, the formation energies, in the order in which the acceptors would pin it, are 1.92 eV for the S vacancy (3−, spin 1/2), 1.28 eV for interstitial S (2−), 2.09 eV for interstitial S (3−, spin 1/2), 1.51 eV for the S vacancy (2−), 3.05 eV for the Pt vacancy (4−), 2.56 eV for the Pt vacancy (3−, spin 1/2), 1.78 eV for S on Pt (2−), 4.14 eV for Pt on S (4−, spin 1), 3.55 eV for Pt on S (3−, spin 1/2), 1.18 eV for interstitial S (−, spin 1/2), 2.95 eV for Pt on S (2−, spin 1), 1.58 eV for the S vacancy (−, spin 1/2), 1.73 eV for S on Pt (−, spin 1/2) and 3.15 eV for Pt on S (−, spin 1/2). Where a defect costs more at a greater charge, by these energies it never takes that charge with the Fermi level in the gap. Around the S vacancy (3−, spin 1/2), its 3 nearest Pt (at first 2.39 Å away) move about 0.1 Å inwards.", "Interstitial Pt (4+), interstitial Pt (3+), S on Pt (4+), S on Pt (3+), Pt on S (4+) and Pt on S (3+) are left out, since each doesn't hold that charge here, and takes electrons from the valence band or from distant atoms. S on Pt (4−), S on Pt (3−) and Pt on S (5−) are left out, since each doesn't hold that charge here, and gives electrons to the conduction band or to distant atoms. Whether a defect holds a charge was tested only in PBEsol or r²SCAN, so a state that is left out might be held with the Fermi level between r²SCAN's band edge and HSE06's. Both limits lie beyond r²SCAN's own band edges, so such a state could pin the Fermi level sooner. A hole or an electron in a wide orbital that is made of a band's own states is taken to move with that band's edge from r²SCAN to HSE06. The formation energies above include that change, which is 0.60 eV for Pt on S (2+), 0.30 eV for Pt on S (+, spin 1/2), 0.28 eV for interstitial S (3−, spin 1/2), 0.28 eV for Pt on S (4−, spin 1), 0.28 eV for Pt on S (−, spin 1/2) and 0.28 eV for Pt on S (3−, spin 1/2).", "The remaining notes are on the crystal's structure and ground state.", "The crystal lies 38 meV per atom above another structure of this formula, a measured one (COD 1541044) in space group P-3m1."]}, "run_times": {"this_property": ["Our DFT code, r²SCAN single point, 2 runs (3 atoms): 3 s (196 k-points) and 5 s (578 k-points) on 4 vCPUs (AMD EPYC).", "Our DFT code, r²SCAN single point with band energies, 3 runs (3 atoms, 196 k-points): from 3 s (bands at 100 k-points) to 5 s (bands at 70 k-points) on 4 vCPUs (AMD EPYC), summing to 11 s.", "Our DFT code, HSE06 single point with band energies (3 atoms, 196 k-points, bands at 6 k-points): 31 s on 16 vCPUs (AMD EPYC).", "Our DFT code, r²SCAN single point with band energies (3 atoms, 256 k-points, bands at 4 k-points): 5 s on 4 vCPUs (AMD EPYC).", "Our DFT code, r²SCAN DFPT Γ-point phonons, permittivity and Born charges with their ground state (3 atoms, 256 k-points, further k-points of its own for the field's response): 29 s on 4 vCPUs (AMD EPYC).", "pydefect, finite-size charge corrections, 71 runs: 1 to 4 s each on 4 vCPUs, summing to 2.6 min.", "Its runs, timed or not, include those on the perfect crystal, and any on an element, but not those behind its hull of competing phases."]}}